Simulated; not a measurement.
{"property": "capture of carriers at a defect's level", "host": "β-Ga₂O₃", "formula": "Ga2O3", "space_group": "C2/m", "defect": "F on a site of O next to Ti on a site of Ga", "symbol": "F_O–Ti_Ga", "level": "(+2/+1)", "lies_on": "site 1 of O's 3 kinds (3 Ga at a mean 1.91 Å in the crystal) and site 2 of Ga's 2 kinds (6 O at a mean 2.00 Å in the crystal)", "series": ["Capture at the levels of F_O–Ti_Ga in β-Ga₂O₃", "Capture at the (+2/+1) level of F_O in β-Ga₂O₃, alone and with a neighbouring defect", "Capture at the (+2/+1) level of Ti_Ga in β-Ga₂O₃, alone and with a neighbouring defect"], "method": "Every value is calculated by DFT, and not measured, in our plane-wave PAW DFT code. Each is under its method's name: the screened hybrid HSE06; DD-r²SCAN, which is r²SCAN with a share of 1/ε∞ = 0.265 of unscreened exact exchange; the middle-range hybrid HISS; or plain r²SCAN, whose gap is too narrow. The cell has 170 sites, on r²SCAN's lattice, with one mean-value k-point and smooth cutoffs centred on 510 eV (HSE06 and HISS) and 570 eV (DD-r²SCAN and r²SCAN). Each charge's start came from a search of many sites, shapes and spins in r²SCAN and HSE06, on an earlier build. HSE06 relaxed those starts. To find two states that a downhill path joins, one charge's structure is then given the other charge and relaxed. Each method relaxed both states at those spins, and followed each along the line through the minima, with closed shells kept unpolarised. Lower electronic states were searched for at both minima's structures, and not at the other points. The points take a looser SCF tolerance than the default, which moved a test's energy by under 0.2 meV. Where the carrier leaves its orbital on the defect, the difference of the two curves is extended as a straight line. Levels have Kumagai and Oba's correction (Phys. Rev. B 89, 195205), and count from that method's own band edges. The ions beyond the cell are added, as a second vibration that a point charge displaces, to the relaxation energies, Huang–Rhys factors, light, barriers and cross-sections. Cross-sections follow Alkauskas, Yan and Van de Walle (Phys. Rev. B 90, 075202), on each method's anharmonic curves. All take HSE06's electron–phonon coupling with the bands within 26 meV of the edge, uncorrected for the cell's charge, and a point charge's Sommerfeld factor at HSE06's harmonic mean mass. That analysis is by our own code. There is no spin–orbit coupling, dispersion term, vibrational entropy or narrowing of the gap by vibrations.", "lab_check": {"result": "This kind missed most of the marks that were set before it was compared with measurements. Only its levels passed. The figures are HSE06's, mostly for Si, Ge and GaN, and no gate oxide or silicon nitride was checked.", "levels": "Passed in HSE06 and DD-r²SCAN, and missed in the other two. 55 of 57 were found, and missed by 0.13 eV on average (10% of the gap), and by up to 0.67. DD-r²SCAN's missed by 0.13, HISS's by 0.18 and r²SCAN's by 0.28. Differences within a host missed by 0.14 eV, which is 90% of their mean size, though those over 0.2 eV had the right sign in 93% of pairs. The only three in oxides (Ga₂O₃ and ZnO) were all about 0.4 eV too shallow (34 to 71% of their depth). HSE06's gaps of GaN and AlN are 8% too narrow, and the other hybrids' 5 to 16% too wide. Oxides' gaps may be further off.", "relaxation_energies": "Missed. 20 were too large by 0.17 eV on average (53% of the measured mean), as an offset and not a factor, and the other hybrids' were larger still. In GaN about 0.07 eV of that comes from how the measured ones are defined. Changes within a host were good to 28%, and those over 0.1 eV had the right sign in 96% of pairs. Ten phonon energies were 37% too low, largely as they leave out the ions beyond the cell.", "light": "Missed. All 16 energies were too low, by 0.45 eV on average (17%; DD-r²SCAN's missed by 12% and HISS's by 11%) and by up to 1.3 in ZnO, though changes over 0.2 eV within a host all had the right sign. Ten widths in GaN were within 11% on average, but their order was unreliable.", "cross_sections": "Missed badly. 30 of 44 got a value. The 16 that release under three times their relaxation energy were off by a median factor of 10, and by up to 10⁵. The other 14 were off by a median factor of about 6,000, and by up to 10¹⁰ or more, nearly all too low, as were all 7 at attractive centres.", "barriers": "Missed. The cross-sections' own had a value for only 11, which missed by 0.02 eV on average, or as much as their size. Of the 16 classical barriers on the curves, 8 were under 0.1 eV, and the rest were 0.12 to 2.3 eV. So a high barrier or a small cross-section here doesn't show that the real capture is slow."}, "known_error": "A random sample, of 69 levels of 25 defects, was repeated in HSE06 in a cell about twice as large, at one k-point. In gaps over 2 eV the levels moved by 0.3% of the gap on average, the relaxation energies by 1.5% of their mean and the barriers by 5% of theirs. In narrower gaps those were 1.3%, 7% and 27%, the last mostly in a few cases. Cross-sections typically moved under twofold, but at worst by over 10⁵ (in Ge). By the later, fuller set of those repeats, about one in nine distances between the minima, and one in seven Huang–Rhys factors, moved by 10% or more. Searching 26 crossings in all coordinates changed their barriers by about 20% of their mean, and lowered 5 by over 0.1 eV. In a small cell, VASP's HSE06 repeated 172 sums of the two relaxation energies to 0.3% of their mean in the wider gaps, and to 0.5% in the narrower. In one more it ended in another electronic state, and was 55% higher. A barrier that rests on an extended curve is rough. Searching 61 defects again, with three times the random moves, found a lower state at 7 of their 183 stable charges (4%).", "definitions": "Q is the mass-weighted distance along the straight line from the higher charge's minimum (x = 0) to the lower's (x = 1). A charge's relaxation energy is its energy at the other's structure above its own minimum. Its phonon energy is from the cell's curvature along Q about that minimum, and its Huang–Rhys factor counts the phonons in its relaxation. A barrier on the curves is the least classical energy at which the two states meet, with the carrier at its band's edge. Tunnelling or a crossing off the line can make a real activation energy far lower, and a repulsive centre's field adds to it. Marcus's is (released − λ)²/4λ, for the mean relaxation energy λ, where the two are within twofold. A capture is inverted if it releases more than the final charge's relaxation energy. Light's energies are vertical ones, between the level and that band's edge. They're given where they lie in the gap and both charges keep the carrier on the defect, and don't show that it glows. A width is at half height, for a Gaussian. It takes one vibration along the line for all those in the cell, and so is narrower than they would give wherever soft and stiff ones both take part. A cross-section is for direct capture by many phonons alone, into one final structure, and is the coefficient over √(3kT/m), with the density-of-states mass. It leaves out capture through excited or hydrogen-like states, other vibrations, Auger capture and light, so a real one can be far larger. The carrier is taken to be in its band, though many oxides trap holes by themselves. A host's atom between the sites, with an empty site beside it, has sometimes just swung aside by about 1 Å, with its bonds whole. A small v is a vacancy.", "notes_with_values_in_HSE06_unless_they_name_another_method": ["In this host HSE06 traps a hole with no defect, about 0.24 eV from its band's edge. So a defect binds one only by as much as its level is deeper than that.", "Some of these results are doubtful; see the notes after them."], "band_gap_eV": {"HSE06": 4.21, "DD-r²SCAN": 5.54, "HISS": 5.39, "r²SCAN": 3.02}, "level_above_valence_band_eV": {"HSE06": 2.86, "DD-r²SCAN": 3.32, "HISS": 3.07, "r²SCAN": 2.33}, "distance_between_the_minima_u½Å": {"HSE06": 1.91, "DD-r²SCAN": 1.93, "HISS": 1.95, "r²SCAN": 1.87}, "longest_move_of_an_atom_Å": {"HSE06": 0.13, "DD-r²SCAN": 0.14, "HISS": 0.15, "r²SCAN": 0.13}, "part_of_each_relaxation_energy_from_ions_beyond_the_cell_eV": 0.3, "states": [{"charge": 2, "net_spin_μB": 0, "structure_in_HSE06": "One F lies on a 3-fold site of O, with 2 Ga at 1.95 to 2.28 Å and 1 Ti at 2.14 Å. One Ti lies on a 6-fold site of Ga, with 5 O at 1.86 to 2.08 Å and 1 F at 2.14 Å. Those two atoms are 2.14 Å apart.", "relaxation_energy_eV": {"HSE06": 1.15, "DD-r²SCAN": 1.22, "HISS": 1.26, "r²SCAN": 1.05}, "phonon_energy_meV": {"HSE06": 46, "DD-r²SCAN": 48, "HISS": 48, "r²SCAN": 44}, "Huang_Rhys_factor": {"HSE06": 22.0, "DD-r²SCAN": 23.0, "HISS": 24.0, "r²SCAN": 21.0}}, {"charge": 1, "net_spin_μB": 1, "structure_in_HSE06": "One F lies on a 3-fold site of O, with 2 Ga at 1.93 to 2.23 Å and 1 Ti at 2.13 Å. One Ti lies on a 6-fold site of Ga, with 5 O at 1.94 to 2.14 Å and 1 F at 2.13 Å. Those two atoms are 2.14 Å apart.", "relaxation_is_a_rough_one_from_an_extended_curve_in": "r²SCAN", "relaxation_energy_eV": {"HSE06": 1.23, "DD-r²SCAN": 1.31, "HISS": 1.35, "r²SCAN": 1.02}, "phonon_energy_meV": {"HSE06": 45, "DD-r²SCAN": 46, "HISS": 47, "r²SCAN": 43}, "Huang_Rhys_factor": {"HSE06": 24.0, "DD-r²SCAN": 26.0, "HISS": 26.0, "r²SCAN": 20.0}}], "electron_capture": {"reaction": "F_O–Ti_Ga(+2) + e⁻ → F_O–Ti_Ga(+1)", "centre": "attractive", "energy_released_eV": {"HSE06": 1.35, "DD-r²SCAN": 2.22, "HISS": 2.32, "r²SCAN": 0.69}, "barrier_rests_on_an_extended_curve_in": "HSE06 and r²SCAN", "barrier_on_the_curves_eV": {"HSE06": 0.0, "r²SCAN": 0.03}, "Marcus's_barrier_eV": {"HSE06": 0.01, "DD-r²SCAN": 0.18, "HISS": 0.2, "r²SCAN": 0.03}, "emitted_light_eV": {"HSE06": 0.12, "DD-r²SCAN": 0.91, "HISS": 0.97}, "its_width_at_0_K_eV": {"DD-r²SCAN": 0.64, "HISS": 0.65}, "absorbed_light_that_frees_the_carrier_eV": {"HSE06": 2.5, "DD-r²SCAN": 3.45, "HISS": 3.58, "r²SCAN": 1.74}, "doubts_on_the_cross_section": "The coupling along the line is very weak, as it is where symmetry forbids it, so other vibrations, or a band just past the edge, may carry the capture. An attractive centre often captures much faster through its hydrogen-like states.", "direct_multiphonon_cross_section_at_300_K_cm²": {"HSE06": 4.9e-16, "DD-r²SCAN": 1.5e-17, "HISS": 1.1e-17, "r²SCAN": 2e-16}, "its_range_among_the_hybrids_in_decades": 1.6, "in_HSE06": {"coupling_eV_per_u½Å": 0.003, "coupling_taken_at": "F_O–Ti_Ga(+1)", "Sommerfeld_factor_at_300_K": 15.0, "coefficient_at_300_K_cm³_per_s": 1.1e-08, "cross_section_cm²": {"150 K": 1e-15, "450 K": 3e-16}, "its_activation_energy_near_300_K_eV": -0.03}}, "hole_capture": {"reaction": "F_O–Ti_Ga(+1) + h⁺ → F_O–Ti_Ga(+2)", "centre": "repulsive", "energy_released_eV": {"HSE06": 2.86, "DD-r²SCAN": 3.32, "HISS": 3.07, "r²SCAN": 2.33}, "Marcus's_barrier_eV": {"HSE06": 0.58, "DD-r²SCAN": 0.83, "HISS": 0.6, "r²SCAN": 0.41}, "emitted_light_eV": {"HSE06": 1.7, "DD-r²SCAN": 2.09, "HISS": 1.81, "r²SCAN": 1.28}, "its_width_at_0_K_eV": {"HSE06": 0.57, "DD-r²SCAN": 0.59, "HISS": 0.6, "r²SCAN": 0.54}, "absorbed_light_that_frees_the_carrier_eV": {"HSE06": 4.09, "DD-r²SCAN": 4.63, "HISS": 4.42}, "doubts_on_the_cross_section": "A point charge overstates the repulsion of so heavy or weakly screened a carrier.", "direct_multiphonon_cross_section_at_300_K_cm²": {"HSE06": "under 1e-24", "DD-r²SCAN": "under 1e-24", "HISS": "under 1e-24", "r²SCAN": "under 1e-24"}, "in_HSE06": {"coupling_eV_per_u½Å": 0.0029, "coupling_taken_at": "F_O–Ti_Ga(+2)", "Sommerfeld_factor_at_300_K": 1.4e-05}}, "agreement_between_methods": {"the_level_lies": {"in the gap's upper half": "HSE06, DD-r²SCAN, HISS and r²SCAN"}, "the_lower_barrier_on_the_curves_is": {"the electron's": "HSE06, DD-r²SCAN, HISS and r²SCAN"}, "the_electron's_capture_is": {"inverted": "HSE06, DD-r²SCAN and HISS", "not inverted": "r²SCAN"}, "the_hole's_capture_is": {"inverted": "HSE06, DD-r²SCAN, HISS and r²SCAN"}, "range_of_λ_among_the_hybrids_as_percent_of_its_mean": 9}, "atoms_in_HSE06": {"orbital_that_takes_the_carrier": "By Löwdin's projections at x = 0.5 and one k-point, which can make like atoms differ, it has 87% on Ti1 (mostly d), and 0% on the half of the atoms that is furthest from the defect.", "bonds_and_near_distances_that_change_most_Å_from_+2_to_+1": ["O2–Ti1 1.860 → 2.047", "Ga3–O2 2.253 → 2.090", "O1–Ti1 1.857 → 1.984", "O1–Ga3 2.036 → 1.934", "Ga4–O2 2.108 → 2.017", "O6–Ga5 2.164 → 2.087"], "columns": "atom | place at x = 0, in Å from the defect's middle | move to x = 1, in Å | moments at x = 0 and 1, in μB | Bader charges likewise", "nearest_atoms": ["F1 | 0.18 0.80 -0.69 | 0.02 0.10 -0.03 | 0.00 0.02 | -0.81 -0.81", "Ti1 | -0.18 -0.80 0.69 | 0.01 0.09 -0.06 | 0.00 0.88 | 2.46 2.10", "O1 | 0.15 -2.12 -0.56 | 0.04 -0.11 -0.02 | 0.00 0.02 | -1.27 -1.33", "O2 | -0.35 -2.09 2.02 | 0.04 -0.13 -0.01 | 0.00 0.02 | -1.29 -1.35", "O3 | -2.02 -0.63 0.24 | -0.05 0.00 -0.03 | 0.00 0.00 | -1.29 -1.33", "Ga1 | -0.32 0.88 -2.57 | -0.01 0.00 -0.01 | 0.00 0.00 | 2.01 2.01", "O4 | 1.71 -0.60 1.20 | 0.04 0.01 0.04 | 0.00 0.00 | -1.33 -1.36", "O5 | -0.33 0.87 1.92 | 0.01 0.09 0.04 | 0.00 0.02 | -1.34 -1.36", "Ga2 | -0.19 2.54 0.73 | 0.00 0.00 0.01 | 0.00 0.01 | 2.05 2.05", "Ga3 | -0.14 -3.79 0.56 | -0.01 0.06 0.02 | 0.00 0.01 | 2.05 2.05", "Ga4 | 1.64 -2.19 2.73 | -0.05 0.00 -0.03 | 0.00 0.00 | 2.05 2.05", "O6 | 1.70 -3.62 1.25 | 0.04 -0.06 0.02 | 0.00 0.00 | -1.34 -1.34", "Ga5 | 1.57 -5.22 2.70 | 0.01 0.01 -0.01 | 0.00 0.00 | 2.05 2.05"]}, "curves_in_HSE06": {"columns": "x | Q in u½Å | the cell's energy in eV above its own minimum, of F_O–Ti_Ga(+2) | of F_O–Ti_Ga(+1). Brackets mark a point that the curve leaves out, as one charge's electrons are changing their state there or before it, and a dash one that wasn't obtained.", "points": ["-1.53 | -2.94 | 2.620 | –", "-1.15 | -2.21 | 1.418 | –", "-0.78 | -1.49 | 0.616 | –", "-0.39 | -0.75 | 0.151 | (1.587)", "0.00 | 0.00 | 0.000 | 0.933", "0.25 | 0.48 | 0.057 | 0.521", "0.50 | 0.96 | 0.223 | 0.229", "0.75 | 1.44 | 0.491 | 0.057", "1.00 | 1.91 | 0.856 | 0.000", "1.39 | 2.67 | 1.611 | 0.135", "1.83 | 3.50 | 2.700 | 0.594", "2.28 | 4.37 | 4.089 | 1.395", "2.76 | 5.28 | 5.838 | 2.597"]}, "host_crystal": {"primitive_cell_Å": ["0.0000 3.0398 0.0000", "-1.3888 0.0000 5.6410", "6.1283 -1.5199 0.0022"], "supercell_matrix": [[-2, -2, -1], [-4, 1, 0], [1, -1, -2]], "nearest_image_Å": 12.6, "means_over_directions_in_r²SCAN": {"optical_permittivity": 3.78, "static_permittivity": 11.0, "mean_longitudinal_optical_phonon_meV": 80}, "masses_of_one_band_and_valley_in_HSE06": {"electron": {"density_of_states": 0.27, "harmonic_mean": 0.27}, "hole": {"density_of_states": 3.7, "harmonic_mean": 3.6}}}, "notes_on_the_results": {"notes_with_values_in_HSE06_unless_they_name_another_method": ["In the search for starts this pair at +2 lay above its separated parts at every Fermi level, so there it isn't bound, and would last only while they can't move.", "When the lowest F_O–Ti_Ga(+2) was given an electron, it relaxed to a state 0.26 eV above the lowest F_O–Ti_Ga(+1), which lies on site 1 of O's 3 kinds (3 Ga at a mean 1.91 Å in the crystal) and site 2 of Ga's 2 kinds (6 O at a mean 2.00 Å in the crystal)."]}, "run_times": ["HSE06 relaxation and search for lower electronic states in our DFT code, 4 runs (170 atoms): 26 to 39 s each on one H100.", "HSE06 in our DFT code: both charges' relaxations, the points of both curves, and the searches for lower electronic states (170 atoms): 223 s on one H100.", "HSE06 relaxation of the perfect supercell, and band edges in the primitive cell, in our DFT code (170 atoms): 19 s on one H200.", "HSE06 electron–phonon couplings with the band edges in our DFT code (170 atoms): 176 s on one H100.", "DD-r²SCAN in our DFT code: both charges' relaxations, the points of both curves, and the searches for lower electronic states (170 atoms): 313 s on one H100.", "DD-r²SCAN relaxation of the perfect supercell, and band edges in the primitive cell, in our DFT code (170 atoms): 23 s on one H200.", "HISS in our DFT code: both charges' relaxations, the points of both curves, and the searches for lower electronic states (170 atoms): 328 s on one H100.", "HISS relaxation of the perfect supercell, and band edges in the primitive cell, in our DFT code (170 atoms): 51 s on one H200.", "r²SCAN in our DFT code: both charges' relaxations, the points of both curves, and the searches for lower electronic states (170 atoms): 1,396 s on 32 vCPUs (AMD EPYC 9755).", "r²SCAN relaxation of the perfect supercell, and band edges in the primitive cell, in our DFT code (170 atoms): 30 s on 32 vCPUs (AMD EPYC)."]}